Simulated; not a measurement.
{"material": "amorphous Zr₀.₆Zn₀.₄O₁.₆ on GaN", "family": "amorphous insulators on GaN and silicon carbide", "design": {"channel": "GaN", "host": "Zr", "guest": "Zn", "share": 0.4, "nitrogen": 0}, "what": "one periodic stack of amorphous Zr₀.₆Zn₀.₄O₁.₆ and GaN(0001), with two interfaces", "formula": "Ga120Zn18Zr27H18N120O81", "method": "Quenched from the melt with the learned potential PET-MAD, and partly relaxed in r²SCAN with the channel's inner planes held. The barriers use this stack's line-up, HSE06 edges for the channel, and dielectric-dependent PBE0 edges for the vibrating glass. The channel is two mirrored halves, whose backs are capped with hydrogen and face each other across a gap.", "check_against_measurements": {"summary": "Barriers for holes were compared with 18 photoemission values from three groups, mostly of simple oxides on GaN. A change of insulator within one group's values was 0.63 eV off, against 1.03 eV for predicting no change, but among the metal oxides alone it was hardly better than predicting no change. Barriers for electrons failed the same check (1.6 eV off, no better than no change), and oxynitrides, the interface's own dipole and the other properties are unchecked.", "properties": {"barrier for holes": {"bar": "missed, with an error in a change of 0.63 eV, where 0.5 was allowed and predicting no change gives 1.03", "least_change_taken_as_resolved": "0.65 eV"}}, "failed": {"barrier for electrons": "an error in a change of 1.63 eV, against a bar of 0.50 and 1.60 for predicting no change"}}, "known_limit": "Against 12 measured cases on GaN and SiC, ten of this method's conduction edges were within about 0.8 eV, as often high as low. MgO's was about 3 eV too low, and that of an oxide of Al and Ti 1.5 eV too high. So a change in the barrier for electrons between insulators was no better than predicting none.", "caveats": ["By our own rule, a cell is partly crystallised if its cations' strongest Bragg peak is over half a perfect crystal's. Glassy ones have 0.15 to 0.4 of it, and some lie between.", "The hybrid's gaps of these glasses can miss those of real films by about 2 eV either way. Silica's is 9.9 eV against a measured 8.9 (Afanas'ev and Stesmans, 2000), and MgO's barriers on GaN are 2.3 eV for holes and 0.1 for electrons, against a measured 1.2 and 2.8 (Supardan and colleagues, 2019)."], "against_photoemission": "This very pair wasn't compared. In the check's ZrO₂ on GaN, the insulator's conduction edge over the channel's valence edge is 0.32 eV below one group's measured value, and the barrier for holes is 0.75 eV above one group's measured value. This design may miss by another amount.", "quench_ps": 14.1, "partly_crystallised": false, "strongest_bragg_peak_of_the_cations": 0.289, "barriers_ev": {"electrons": 1.209, "holes": 0.922}, "r2scan_gap_at_one_k_point_ev": 2.268, "largest_force_left_ev_angstrom": 0.113, "structure_from_learned_potential": {"lattice_angstrom": [[9.567, 5.524, 0.0], [-9.567, 5.524, 0.0], [0.0, 0.0, 47.078]], "sites_fractional": [["Ga", 0.0035, 0.5008, 0.5958], ["Ga", 0.1697, 0.8332, 0.5961], ["Ga", 0.0028, 0.0017, 0.5948], ["Ga", 0.1746, 0.3378, 0.5957], ["Ga", 0.3382, 0.667, 0.5948], ["Ga", 0.3338, 0.1634, 0.5944], ["Ga", 0.5046, 0.4979, 0.5954], ["Ga", 0.6693, 0.8355, 0.597], ["Ga", 0.5032, 0.9968, 0.5993], ["Ga", 0.6694, 0.3324, 0.5949], ["Ga", 0.8369, 0.6682, 0.597], ["Ga", 0.8395, 0.1701, 0.5957], ["N", 0.17, 0.6668, 0.5824], ["N", 0.3375, 0.9964, 0.5829], ["N", 0.1689, 0.1678, 0.5817], ["N", 0.3403, 0.5022, 0.5819], ["N", 0.5032, 0.8336, 0.5824], ["N", 0.5028, 0.3316, 0.5815], ["N", 0.6712, 0.6681, 0.5831], ["N", 0.8356, 0.0006, 0.5823], ["N", 0.6684, 0.1647, 0.5832], ["N", 0.8362, 0.5016, 0.5826], ["N", 0.0025, 0.8332, 0.5827], ["N", 0.0058, 0.3369, 0.5822], ["Ga", 0.1671, 0.6667, 0.5409], ["Ga", 0.3345, 0.999, 0.5413], ["Ga", 0.1669, 0.167, 0.5406], ["Ga", 0.3342, 0.5002, 0.5406], ["Ga", 0.5008, 0.834, 0.5412], ["Ga", 0.5004, 0.3333, 0.5405], ["Ga", 0.6674, 0.6673, 0.5414], ["Ga", 0.8332, 0.9997, 0.541], ["Ga", 0.6662, 0.1655, 0.5414], ["Ga", 0.8338, 0.5006, 0.541], ["Ga", 0.0002, 0.833, 0.541], ["Ga", 0.0007, 0.3338, 0.5409], ["N", 0.0, 0.5, 0.5272], ["N", 0.1667, 0.8333, 0.5272], ["N", 0.0, 0.0, 0.5272], ["N", 0.1667, 0.3333, 0.5272], ["N", 0.3333, 0.6667, 0.5272], ["N", 0.3333, 0.1667, 0.5272], ["N", 0.5, 0.5, 0.5272], ["N", 0.6667, 0.8333, 0.5272], ["N", 0.5, 0.0, 0.5272], ["N", 0.6667, 0.3333, 0.5272], ["N", 0.8333, 0.6667, 0.5272], ["N", 0.8333, 0.1667, 0.5272], ["Ga", 0.0, 0.5, 0.4856], ["Ga", 0.1667, 0.8333, 0.4856], ["Ga", 0.0, 0.0, 0.4856], ["Ga", 0.1667, 0.3333, 0.4856], ["Ga", 0.3333, 0.6667, 0.4856], ["Ga", 0.3333, 0.1667, 0.4856], ["Ga", 0.5, 0.5, 0.4856], ["Ga", 0.6667, 0.8333, 0.4856], ["Ga", 0.5, 0.0, 0.4856], ["Ga", 0.6667, 0.3333, 0.4856], ["Ga", 0.8333, 0.6667, 0.4856], ["Ga", 0.8333, 0.1667, 0.4856], ["N", 0.1667, 0.6667, 0.472], ["N", 0.3333, 1.0, 0.472], ["N", 0.1667, 0.1667, 0.472], ["N", 0.3333, 0.5, 0.472], ["N", 0.5, 0.8333, 0.472], ["N", 0.5, 0.3333, 0.472], ["N", 0.6667, 0.6667, 0.472], ["N", 0.8333, 1.0, 0.472], ["N", 0.6667, 0.1667, 0.472], ["N", 0.8333, 0.5, 0.472], ["N", 0.0, 0.8333, 0.472], ["N", 1.0, 0.3333, 0.472], ["Ga", 0.1667, 0.6667, 0.4305], ["Ga", 0.3333, 1.0, 0.4305], ["Ga", 0.1667, 0.1667, 0.4305], ["Ga", 0.3333, 0.5, 0.4305], ["Ga", 0.5, 0.8333, 0.4305], ["Ga", 0.5, 0.3333, 0.4305], ["Ga", 0.6667, 0.6667, 0.4305], ["Ga", 0.8333, 1.0, 0.4305], ["Ga", 0.6667, 0.1667, 0.4305], ["Ga", 0.8333, 0.5, 0.4305], ["Ga", 0.0, 0.8333, 0.4305], ["Ga", 1.0, 0.3333, 0.4305], ["N", 0.0, 0.5, 0.4169], ["N", 0.1667, 0.8333, 0.4169], ["N", 0.0, 0.0, 0.4169], ["N", 0.1667, 0.3333, 0.4169], ["N", 0.3333, 0.6667, 0.4169], ["N", 0.3333, 0.1667, 0.4169], ["N", 0.5, 0.5, 0.4169], ["N", 0.6667, 0.8333, 0.4169], ["N", 0.5, 0.0, 0.4169], ["N", 0.6667, 0.3333, 0.4169], ["N", 0.8333, 0.6667, 0.4169], ["N", 0.8333, 0.1667, 0.4169], ["Ga", 0.0, 0.5, 0.3753], ["Ga", 0.1667, 0.8333, 0.3753], ["Ga", 0.0, 0.0, 0.3753], ["Ga", 0.1667, 0.3333, 0.3753], ["Ga", 0.3333, 0.6667, 0.3753], ["Ga", 0.3333, 0.1667, 0.3753], ["Ga", 0.5, 0.5, 0.3753], ["Ga", 0.6667, 0.8333, 0.3753], ["Ga", 0.5, 0.0, 0.3753], ["Ga", 0.6667, 0.3333, 0.3753], ["Ga", 0.8333, 0.6667, 0.3753], ["Ga", 0.8333, 0.1667, 0.3753], ["N", 0.1667, 0.6667, 0.3617], ["N", 0.3333, 1.0, 0.3617], ["N", 0.1667, 0.1667, 0.3617], ["N", 0.3333, 0.5, 0.3617], ["N", 0.5, 0.8333, 0.3617], ["N", 0.5, 0.3333, 0.3617], ["N", 0.6667, 0.6667, 0.3617], ["N", 0.8333, 1.0, 0.3617], ["N", 0.6667, 0.1667, 0.3617], ["N", 0.8333, 0.5, 0.3617], ["N", 0.0, 0.8333, 0.3617], ["N", 1.0, 0.3333, 0.3617], ["H", 0.3333, 1.0, 0.34], ["H", 0.1667, 0.1667, 0.34], ["H", 0.3333, 0.5, 0.34], ["H", 0.5, 0.8333, 0.34], ["H", 0.6667, 0.6667, 0.34], ["H", 0.6667, 0.1667, 0.34], ["H", 0.8333, 0.5, 0.34], ["H", 0.0, 0.8333, 0.34], ["H", 1.0, 0.3333, 0.34], ["Ga", 0.9987, 0.4985, 0.0022], ["Ga", 0.1659, 0.8306, 0.0016], ["Ga", 0.9989, 0.9962, 0.9983], ["Ga", 0.1659, 0.3317, 0.0001], ["Ga", 0.3345, 0.6671, 0.0], ["Ga", 0.3338, 0.1666, 0.0007], ["Ga", 0.4995, 0.4958, 0.999], ["Ga", 0.6676, 0.8303, 0.9997], ["Ga", 0.5023, 0.9978, 0.0016], ["Ga", 0.6671, 0.3308, 0.0], ["Ga", 0.8322, 0.6634, 0.0007], ["Ga", 0.8339, 0.1626, 0.0001], ["N", 0.1684, 0.6658, 0.0143], ["N", 0.334, 0.9993, 0.0139], ["N", 0.1643, 0.1641, 0.0128], ["N", 0.3339, 0.499, 0.0129], ["N", 0.5013, 0.83, 0.0139], ["N", 0.5005, 0.3317, 0.0137], ["N", 0.6648, 0.6632, 0.0134], ["N", 0.8336, 0.996, 0.0133], ["N", 0.6684, 0.1641, 0.014], ["N", 0.8322, 0.4986, 0.0144], ["N", 0.9992, 0.8317, 0.0138], ["N", 0.9997, 0.3299, 0.0141], ["Ga", 0.1674, 0.6667, 0.0555], ["Ga", 0.3336, 0.0002, 0.0553], ["Ga", 0.1659, 0.166, 0.0547], ["Ga", 0.3338, 0.5, 0.0547], ["Ga", 0.5004, 0.8326, 0.0553], ["Ga", 0.5005, 0.3336, 0.055], ["Ga", 0.6662, 0.6662, 0.0549], ["Ga", 0.8335, 0.9994, 0.0548], ["Ga", 0.6674, 0.1667, 0.0552], ["Ga", 0.8329, 0.4999, 0.0555], ["Ga", 0.9996, 0.8335, 0.0551], ["Ga", 1.0, 0.3324, 0.0553], ["N", 0.0, 0.5, 0.0688], ["N", 0.1667, 0.8333, 0.0688], ["N", 0.0, 0.0, 0.0688], ["N", 0.1667, 0.3333, 0.0688], ["N", 0.3333, 0.6667, 0.0688], ["N", 0.3333, 0.1667, 0.0688], ["N", 0.5, 0.5, 0.0688], ["N", 0.6667, 0.8333, 0.0688], ["N", 0.5, 0.0, 0.0688], ["N", 0.6667, 0.3333, 0.0688], ["N", 0.8333, 0.6667, 0.0688], ["N", 0.8333, 0.1667, 0.0688], ["Ga", 0.0, 0.5, 0.1103], ["Ga", 0.1667, 0.8333, 0.1103], ["Ga", 0.0, 0.0, 0.1103], ["Ga", 0.1667, 0.3333, 0.1103], ["Ga", 0.3333, 0.6667, 0.1103], ["Ga", 0.3333, 0.1667, 0.1103], ["Ga", 0.5, 0.5, 0.1103], ["Ga", 0.6667, 0.8333, 0.1103], ["Ga", 0.5, 0.0, 0.1103], ["Ga", 0.6667, 0.3333, 0.1103], ["Ga", 0.8333, 0.6667, 0.1103], ["Ga", 0.8333, 0.1667, 0.1103], ["N", 0.1667, 0.6667, 0.1239], ["N", 0.3333, 1.0, 0.1239], ["N", 0.1667, 0.1667, 0.1239], ["N", 0.3333, 0.5, 0.1239], ["N", 0.5, 0.8333, 0.1239], ["N", 0.5, 0.3333, 0.1239], ["N", 0.6667, 0.6667, 0.1239], ["N", 0.8333, 1.0, 0.1239], ["N", 0.6667, 0.1667, 0.1239], ["N", 0.8333, 0.5, 0.1239], ["N", 0.0, 0.8333, 0.1239], ["N", 1.0, 0.3333, 0.1239], ["Ga", 0.1667, 0.6667, 0.1655], ["Ga", 0.3333, 1.0, 0.1655], ["Ga", 0.1667, 0.1667, 0.1655], ["Ga", 0.3333, 0.5, 0.1655], ["Ga", 0.5, 0.8333, 0.1655], ["Ga", 0.5, 0.3333, 0.1655], ["Ga", 0.6667, 0.6667, 0.1655], ["Ga", 0.8333, 1.0, 0.1655], ["Ga", 0.6667, 0.1667, 0.1655], ["Ga", 0.8333, 0.5, 0.1655], ["Ga", 0.0, 0.8333, 0.1655], ["Ga", 1.0, 0.3333, 0.1655], ["N", 0.0, 0.5, 0.1791], ["N", 0.1667, 0.8333, 0.1791], ["N", 0.0, 0.0, 0.1791], ["N", 0.1667, 0.3333, 0.1791], ["N", 0.3333, 0.6667, 0.1791], ["N", 0.3333, 0.1667, 0.1791], ["N", 0.5, 0.5, 0.1791], ["N", 0.6667, 0.8333, 0.1791], ["N", 0.5, 0.0, 0.1791], ["N", 0.6667, 0.3333, 0.1791], ["N", 0.8333, 0.6667, 0.1791], ["N", 0.8333, 0.1667, 0.1791], ["Ga", 0.0, 0.5, 0.2207], ["Ga", 0.1667, 0.8333, 0.2207], ["Ga", 0.0, 0.0, 0.2207], ["Ga", 0.1667, 0.3333, 0.2207], ["Ga", 0.3333, 0.6667, 0.2207], ["Ga", 0.3333, 0.1667, 0.2207], ["Ga", 0.5, 0.5, 0.2207], ["Ga", 0.6667, 0.8333, 0.2207], ["Ga", 0.5, 0.0, 0.2207], ["Ga", 0.6667, 0.3333, 0.2207], ["Ga", 0.8333, 0.6667, 0.2207], ["Ga", 0.8333, 0.1667, 0.2207], ["N", 0.1667, 0.6667, 0.2343], ["N", 0.3333, 1.0, 0.2343], ["N", 0.1667, 0.1667, 0.2343], ["N", 0.3333, 0.5, 0.2343], ["N", 0.5, 0.8333, 0.2343], ["N", 0.5, 0.3333, 0.2343], ["N", 0.6667, 0.6667, 0.2343], ["N", 0.8333, 1.0, 0.2343], ["N", 0.6667, 0.1667, 0.2343], ["N", 0.8333, 0.5, 0.2343], ["N", 0.0, 0.8333, 0.2343], ["N", 1.0, 0.3333, 0.2343], ["H", 0.3333, 1.0, 0.2559], ["H", 0.1667, 0.1667, 0.2559], ["H", 0.3333, 0.5, 0.2559], ["H", 0.5, 0.8333, 0.2559], ["H", 0.6667, 0.6667, 0.2559], ["H", 0.6667, 0.1667, 0.2559], ["H", 0.8333, 0.5, 0.2559], ["H", 0.0, 0.8333, 0.2559], ["H", 1.0, 0.3333, 0.2559], ["Zr", 0.1832, 0.668, 0.6598], ["O", 0.6752, 0.3241, 0.7481], ["Zr", 0.3372, 0.9988, 0.9401], ["O", 0.7729, 0.9046, 0.7509], ["O", 0.1815, 0.3466, 0.7308], ["O", 0.3588, 0.3408, 0.6838], ["Zr", 0.0334, 0.0217, 0.8284], ["Zr", 0.846, 0.4672, 0.8895], ["O", 0.0591, 0.8985, 0.7994], ["O", 0.4834, 0.9705, 0.9627], ["O", 0.661, 0.8242, 0.9597], ["O", 0.0418, 0.0461, 0.7389], ["O", 0.2571, 0.1589, 0.8372], ["O", 0.941, 0.391, 0.8591], ["O", 0.4426, 0.1555, 0.9107], ["Zn", 0.3305, 0.4476, 0.759], ["O", 0.1715, 0.9639, 0.9146], ["O", 0.4522, 0.4477, 0.8493], ["Zr", 0.8344, 0.493, 0.6598], ["O", 0.9302, 0.4837, 0.801], ["O", 0.7137, 0.2695, 0.9055], ["Zr", 0.3568, 0.9921, 0.7079], ["O", 0.8656, 0.1732, 0.7361], ["O", 0.2458, 0.51, 0.902], ["O", 0.0041, 0.4921, 0.9637], ["O", 0.5086, 0.4903, 0.9597], ["O", 0.6656, 0.6521, 0.7983], ["Zn", 0.3443, 0.4889, 0.6557], ["Zr", 0.019, 0.3576, 0.7104], ["Zr", 0.0742, 0.3408, 0.8787], ["O", 0.6696, 0.9875, 0.9121], ["Zn", 0.2797, 0.2766, 0.9379], ["O", 0.0131, 0.4946, 0.7406], ["O", 0.6766, 0.3479, 0.6349], ["Zr", 0.5734, 0.0839, 0.8868], ["Zr", 0.2052, 0.1974, 0.709], ["O", 0.3286, 0.6581, 0.6348], ["O", 0.0139, 0.0063, 0.6344], ["Zr", 0.7883, 0.3038, 0.8273], ["O", 0.9798, 0.1663, 0.9046], ["O", 0.1518, 0.5061, 0.6848], ["O", 0.866, 0.6764, 0.7439], ["Zn", 0.5251, 0.5205, 0.7047], ["Zr", 0.0302, 0.8732, 0.6603], ["O", 0.8491, 0.3662, 0.6906], ["O", 0.5183, 0.9786, 0.6378], ["O", 0.8392, 0.9653, 0.811], ["O", 0.1054, 0.1597, 0.7904], ["O", 0.4011, 0.8982, 0.9099], ["O", 0.8408, 0.6735, 0.638], ["O", 0.4133, 0.0688, 0.8605], ["Zn", 0.4253, 0.1371, 0.8236], ["O", 0.348, 0.1612, 0.6327], ["O", 0.0005, 0.5216, 0.6354], ["O", 0.2424, 0.472, 0.7911], ["O", 0.5028, 0.1753, 0.6881], ["Zr", 0.4223, 0.5902, 0.8716], ["O", 0.9872, 0.9816, 0.9587], ["Zn", 0.0274, 0.1857, 0.6481], ["O", 0.3595, 0.0973, 0.7858], ["Zr", 0.493, 0.2892, 0.7661], ["Zr", 0.1684, 0.0042, 0.7669], ["O", 0.6814, 0.1335, 0.8509], ["O", 0.6796, 0.5001, 0.91], ["Zr", 0.4857, 0.299, 0.6567], ["O", 0.7307, 0.6827, 0.8526], ["O", 0.3351, 0.1654, 0.9613], ["Zr", 0.2601, 0.3438, 0.8227], ["O", 0.8346, 0.8296, 0.9152], ["Zr", 0.1622, 0.5013, 0.9402], ["O", 0.0085, 0.6752, 0.6838], ["O", 0.5117, 0.4859, 0.6347], ["O", 0.6653, 0.4764, 0.6845], ["O", 0.062, 0.2167, 0.8439], ["O", 0.6811, 0.3207, 0.962], ["O", 0.6139, 0.31, 0.8074], ["O", 0.9873, 0.4212, 0.9126], ["O", 0.6676, 0.8359, 0.6361], ["O", 0.8391, 0.215, 0.7919], ["O", 0.3292, 0.1608, 0.7361], ["Zn", 0.6775, 0.7993, 0.8277], ["O", 0.236, 0.4767, 0.8494], ["Zn", 0.6681, 0.6758, 0.6537], ["Zr", 0.6578, 0.6346, 0.9344], ["O", 0.4271, 0.3783, 0.7959], ["Zn", 0.0973, 0.4978, 0.797], ["Zn", 0.8842, 0.7755, 0.8768], ["O", 0.8681, 0.8384, 0.6865], ["Zr", 0.8578, 0.0259, 0.9308], ["O", 0.161, 0.8375, 0.9621], ["Zn", 0.6674, 0.3222, 0.708], ["Zn", 0.8475, 0.3725, 0.7661], ["Zr", 0.627, 0.5029, 0.8268], ["Zn", 0.4942, 0.804, 0.6594], ["O", 0.8618, 0.1812, 0.6344], ["O", 0.3296, 0.6703, 0.9595], ["O", 0.016, 0.1704, 0.6902], ["O", 0.0505, 0.9494, 0.8659], ["Zr", 0.5056, 0.8291, 0.9341], ["O", 0.3245, 0.8222, 0.6855], ["O", 0.152, 0.8169, 0.6358], ["Zr", 0.8593, 0.9772, 0.7107], ["O", 0.1795, 0.3481, 0.96], ["O", 0.5102, 0.7516, 0.8486], ["O", 0.49, 0.0129, 0.7364], ["Zr", 0.9976, 0.8124, 0.9354], ["Zn", 0.8367, 0.3145, 0.9441], ["Zr", 0.9043, 0.0905, 0.775], ["O", 0.9588, 0.6747, 0.9017], ["O", 0.7011, 0.9911, 0.6923], ["Zn", 0.5783, 0.323, 0.9302], ["O", 0.2688, 0.2666, 0.8977], ["O", 0.5046, 0.6434, 0.679], ["Zr", 0.0178, 0.6742, 0.7274], ["O", 0.1786, 0.0119, 0.6879], ["O", 0.8446, 0.1559, 0.9609], ["O", 0.18, 0.8607, 0.7391], ["O", 0.523, 0.6766, 0.9113], ["O", 0.7448, 0.4427, 0.8521], ["Zn", 0.7605, 0.7334, 0.7652], ["Zr", 0.2599, 0.0996, 0.8803], ["Zn", 0.6686, 0.0714, 0.727], ["O", 0.1887, 0.3457, 0.6344], ["O", 0.8312, 0.6733, 0.9612], ["O", 0.4931, 0.456, 0.7426], ["Zn", 0.7024, 0.0466, 0.6529]]}, "structure_after_r2scan": {"lattice_angstrom": [[9.567, 5.524, 0.0], [-9.567, 5.524, 0.0], [0.0, 0.0, 47.078]], "sites_fractional": [["Ga", 0.0017, 0.5019, 0.596], ["Ga", 0.1671, 0.8346, 0.5964], ["Ga", 0.0013, 0.0035, 0.5948], ["Ga", 0.1727, 0.3387, 0.5958], ["Ga", 0.336, 0.6688, 0.5951], ["Ga", 0.3324, 0.1646, 0.5944], ["Ga", 0.5023, 0.4994, 0.5952], ["Ga", 0.6688, 0.8356, 0.5963], ["Ga", 0.502, 0.9979, 0.5989], ["Ga", 0.6668, 0.3336, 0.5951], ["Ga", 0.8349, 0.6696, 0.5967], ["Ga", 0.836, 0.1701, 0.5959], ["N", 0.1681, 0.6684, 0.5826], ["N", 0.3359, 0.9974, 0.583], ["N", 0.1679, 0.1693, 0.5817], ["N", 0.338, 0.504, 0.582], ["N", 0.5017, 0.8346, 0.5824], ["N", 0.501, 0.3328, 0.5815], ["N", 0.6693, 0.6677, 0.5825], ["N", 0.8345, 0.0025, 0.5821], ["N", 0.6662, 0.1662, 0.5832], ["N", 0.8345, 0.5024, 0.5828], ["N", 0.0009, 0.835, 0.5826], ["N", 0.0035, 0.3373, 0.5824], ["Ga", 0.1669, 0.667, 0.541], ["Ga", 0.3343, 0.9991, 0.5414], ["Ga", 0.1668, 0.1672, 0.5406], ["Ga", 0.334, 0.5006, 0.5407], ["Ga", 0.5004, 0.8341, 0.5412], ["Ga", 0.5003, 0.3335, 0.5405], ["Ga", 0.6672, 0.6671, 0.5411], ["Ga", 0.8332, 0.0002, 0.5409], ["Ga", 0.6659, 0.1658, 0.5414], ["Ga", 0.8335, 0.5006, 0.5411], ["Ga", 1.0, 0.8333, 0.541], ["Ga", 0.0005, 0.3339, 0.541], ["N", 0.0, 0.5, 0.5272], ["N", 0.1667, 0.8333, 0.5272], ["N", 0.0, 0.0, 0.5272], ["N", 0.1667, 0.3333, 0.5272], ["N", 0.3333, 0.6667, 0.5272], ["N", 0.3333, 0.1667, 0.5272], ["N", 0.5, 0.5, 0.5272], ["N", 0.6667, 0.8333, 0.5272], ["N", 0.5, 0.0, 0.5272], ["N", 0.6667, 0.3333, 0.5272], ["N", 0.8333, 0.6667, 0.5272], ["N", 0.8333, 0.1667, 0.5272], ["Ga", 0.0, 0.5, 0.4856], ["Ga", 0.1667, 0.8333, 0.4856], ["Ga", 0.0, 0.0, 0.4856], ["Ga", 0.1667, 0.3333, 0.4856], ["Ga", 0.3333, 0.6667, 0.4856], ["Ga", 0.3333, 0.1667, 0.4856], ["Ga", 0.5, 0.5, 0.4856], ["Ga", 0.6667, 0.8333, 0.4856], ["Ga", 0.5, 0.0, 0.4856], ["Ga", 0.6667, 0.3333, 0.4856], ["Ga", 0.8333, 0.6667, 0.4856], ["Ga", 0.8333, 0.1667, 0.4856], ["N", 0.1667, 0.6667, 0.472], ["N", 0.3333, 1.0, 0.472], ["N", 0.1667, 0.1667, 0.472], ["N", 0.3333, 0.5, 0.472], ["N", 0.5, 0.8333, 0.472], ["N", 0.5, 0.3333, 0.472], ["N", 0.6667, 0.6667, 0.472], ["N", 0.8333, 1.0, 0.472], ["N", 0.6667, 0.1667, 0.472], ["N", 0.8333, 0.5, 0.472], ["N", 0.0, 0.8333, 0.472], ["N", 1.0, 0.3333, 0.472], ["Ga", 0.1667, 0.6667, 0.4305], ["Ga", 0.3333, 1.0, 0.4305], ["Ga", 0.1667, 0.1667, 0.4305], ["Ga", 0.3333, 0.5, 0.4305], ["Ga", 0.5, 0.8333, 0.4305], ["Ga", 0.5, 0.3333, 0.4305], ["Ga", 0.6667, 0.6667, 0.4305], ["Ga", 0.8333, 1.0, 0.4305], ["Ga", 0.6667, 0.1667, 0.4305], ["Ga", 0.8333, 0.5, 0.4305], ["Ga", 0.0, 0.8333, 0.4305], ["Ga", 1.0, 0.3333, 0.4305], ["N", 0.0, 0.5, 0.4169], ["N", 0.1667, 0.8333, 0.4169], ["N", 0.0, 0.0, 0.4169], ["N", 0.1667, 0.3333, 0.4169], ["N", 0.3333, 0.6667, 0.4169], ["N", 0.3333, 0.1667, 0.4169], ["N", 0.5, 0.5, 0.4169], ["N", 0.6667, 0.8333, 0.4169], ["N", 0.5, 0.0, 0.4169], ["N", 0.6667, 0.3333, 0.4169], ["N", 0.8333, 0.6667, 0.4169], ["N", 0.8333, 0.1667, 0.4169], ["Ga", 0.0, 0.5, 0.3753], ["Ga", 0.1667, 0.8333, 0.3753], ["Ga", 0.0, 0.0, 0.3753], ["Ga", 0.1667, 0.3333, 0.3753], ["Ga", 0.3333, 0.6667, 0.3753], ["Ga", 0.3333, 0.1667, 0.3753], ["Ga", 0.5, 0.5, 0.3753], ["Ga", 0.6667, 0.8333, 0.3753], ["Ga", 0.5, 0.0, 0.3753], ["Ga", 0.6667, 0.3333, 0.3753], ["Ga", 0.8333, 0.6667, 0.3753], ["Ga", 0.8333, 0.1667, 0.3753], ["N", 0.1667, 0.6667, 0.3617], ["N", 0.3333, 1.0, 0.3617], ["N", 0.1667, 0.1667, 0.3617], ["N", 0.3333, 0.5, 0.3617], ["N", 0.5, 0.8333, 0.3617], ["N", 0.5, 0.3333, 0.3617], ["N", 0.6667, 0.6667, 0.3617], ["N", 0.8333, 1.0, 0.3617], ["N", 0.6667, 0.1667, 0.3617], ["N", 0.8333, 0.5, 0.3617], ["N", 0.0, 0.8333, 0.3617], ["N", 1.0, 0.3333, 0.3617], ["H", 0.3333, 1.0, 0.34], ["H", 0.1667, 0.1667, 0.34], ["H", 0.3333, 0.5, 0.34], ["H", 0.5, 0.8333, 0.34], ["H", 0.6667, 0.6667, 0.34], ["H", 0.6667, 0.1667, 0.34], ["H", 0.8333, 0.5, 0.34], ["H", 0.0, 0.8333, 0.34], ["H", 1.0, 0.3333, 0.34], ["Ga", 0.9973, 0.4993, 0.0024], ["Ga", 0.1639, 0.8312, 0.0014], ["Ga", 0.9972, 0.9978, 0.998], ["Ga", 0.1644, 0.3333, 1.0], ["Ga", 0.3329, 0.668, 0.9999], ["Ga", 0.333, 0.1677, 0.0006], ["Ga", 0.4971, 0.4965, 0.999], ["Ga", 0.6659, 0.8318, 0.9995], ["Ga", 0.5004, 0.9989, 0.0015], ["Ga", 0.6658, 0.3319, 0.9997], ["Ga", 0.8304, 0.6642, 0.0004], ["Ga", 0.8325, 0.1641, 0.9998], ["N", 0.1673, 0.6672, 0.0142], ["N", 0.3321, 0.9998, 0.0138], ["N", 0.1635, 0.1654, 0.0126], ["N", 0.3326, 0.5003, 0.0131], ["N", 0.4998, 0.8312, 0.0138], ["N", 0.4997, 0.3331, 0.0136], ["N", 0.6631, 0.6641, 0.0131], ["N", 0.8322, 0.9974, 0.0131], ["N", 0.667, 0.1653, 0.0137], ["N", 0.8306, 0.4996, 0.0143], ["N", 0.9973, 0.8328, 0.0135], ["N", 0.9983, 0.3306, 0.0141], ["Ga", 0.1673, 0.667, 0.0555], ["Ga", 0.3333, 0.0002, 0.0553], ["Ga", 0.1657, 0.1662, 0.0546], ["Ga", 0.3336, 0.5002, 0.0548], ["Ga", 0.5002, 0.8328, 0.0552], ["Ga", 0.5004, 0.3338, 0.055], ["Ga", 0.6659, 0.6663, 0.0547], ["Ga", 0.8334, 0.9996, 0.0547], ["Ga", 0.6672, 0.1669, 0.0551], ["Ga", 0.8325, 0.5001, 0.0554], ["Ga", 0.9993, 0.8336, 0.055], ["Ga", 0.9998, 0.3324, 0.0553], ["N", 0.0, 0.5, 0.0688], ["N", 0.1667, 0.8333, 0.0688], ["N", 0.0, 0.0, 0.0688], ["N", 0.1667, 0.3333, 0.0688], ["N", 0.3333, 0.6667, 0.0688], ["N", 0.3333, 0.1667, 0.0688], ["N", 0.5, 0.5, 0.0688], ["N", 0.6667, 0.8333, 0.0688], ["N", 0.5, 0.0, 0.0688], ["N", 0.6667, 0.3333, 0.0688], ["N", 0.8333, 0.6667, 0.0688], ["N", 0.8333, 0.1667, 0.0688], ["Ga", 0.0, 0.5, 0.1103], ["Ga", 0.1667, 0.8333, 0.1103], ["Ga", 0.0, 0.0, 0.1103], ["Ga", 0.1667, 0.3333, 0.1103], ["Ga", 0.3333, 0.6667, 0.1103], ["Ga", 0.3333, 0.1667, 0.1103], ["Ga", 0.5, 0.5, 0.1103], ["Ga", 0.6667, 0.8333, 0.1103], ["Ga", 0.5, 0.0, 0.1103], ["Ga", 0.6667, 0.3333, 0.1103], ["Ga", 0.8333, 0.6667, 0.1103], ["Ga", 0.8333, 0.1667, 0.1103], ["N", 0.1667, 0.6667, 0.1239], ["N", 0.3333, 1.0, 0.1239], ["N", 0.1667, 0.1667, 0.1239], ["N", 0.3333, 0.5, 0.1239], ["N", 0.5, 0.8333, 0.1239], ["N", 0.5, 0.3333, 0.1239], ["N", 0.6667, 0.6667, 0.1239], ["N", 0.8333, 1.0, 0.1239], ["N", 0.6667, 0.1667, 0.1239], ["N", 0.8333, 0.5, 0.1239], ["N", 0.0, 0.8333, 0.1239], ["N", 1.0, 0.3333, 0.1239], ["Ga", 0.1667, 0.6667, 0.1655], ["Ga", 0.3333, 1.0, 0.1655], ["Ga", 0.1667, 0.1667, 0.1655], ["Ga", 0.3333, 0.5, 0.1655], ["Ga", 0.5, 0.8333, 0.1655], ["Ga", 0.5, 0.3333, 0.1655], ["Ga", 0.6667, 0.6667, 0.1655], ["Ga", 0.8333, 1.0, 0.1655], ["Ga", 0.6667, 0.1667, 0.1655], ["Ga", 0.8333, 0.5, 0.1655], ["Ga", 0.0, 0.8333, 0.1655], ["Ga", 1.0, 0.3333, 0.1655], ["N", 0.0, 0.5, 0.1791], ["N", 0.1667, 0.8333, 0.1791], ["N", 0.0, 0.0, 0.1791], ["N", 0.1667, 0.3333, 0.1791], ["N", 0.3333, 0.6667, 0.1791], ["N", 0.3333, 0.1667, 0.1791], ["N", 0.5, 0.5, 0.1791], ["N", 0.6667, 0.8333, 0.1791], ["N", 0.5, 0.0, 0.1791], ["N", 0.6667, 0.3333, 0.1791], ["N", 0.8333, 0.6667, 0.1791], ["N", 0.8333, 0.1667, 0.1791], ["Ga", 0.0, 0.5, 0.2207], ["Ga", 0.1667, 0.8333, 0.2207], ["Ga", 0.0, 0.0, 0.2207], ["Ga", 0.1667, 0.3333, 0.2207], ["Ga", 0.3333, 0.6667, 0.2207], ["Ga", 0.3333, 0.1667, 0.2207], ["Ga", 0.5, 0.5, 0.2207], ["Ga", 0.6667, 0.8333, 0.2207], ["Ga", 0.5, 0.0, 0.2207], ["Ga", 0.6667, 0.3333, 0.2207], ["Ga", 0.8333, 0.6667, 0.2207], ["Ga", 0.8333, 0.1667, 0.2207], ["N", 0.1667, 0.6667, 0.2343], ["N", 0.3333, 1.0, 0.2343], ["N", 0.1667, 0.1667, 0.2343], ["N", 0.3333, 0.5, 0.2343], ["N", 0.5, 0.8333, 0.2343], ["N", 0.5, 0.3333, 0.2343], ["N", 0.6667, 0.6667, 0.2343], ["N", 0.8333, 1.0, 0.2343], ["N", 0.6667, 0.1667, 0.2343], ["N", 0.8333, 0.5, 0.2343], ["N", 0.0, 0.8333, 0.2343], ["N", 1.0, 0.3333, 0.2343], ["H", 0.3333, 1.0, 0.2559], ["H", 0.1667, 0.1667, 0.2559], ["H", 0.3333, 0.5, 0.2559], ["H", 0.5, 0.8333, 0.2559], ["H", 0.6667, 0.6667, 0.2559], ["H", 0.6667, 0.1667, 0.2559], ["H", 0.8333, 0.5, 0.2559], ["H", 0.0, 0.8333, 0.2559], ["H", 1.0, 0.3333, 0.2559], ["Zr", 0.1804, 0.6777, 0.6605], ["O", 0.6692, 0.3254, 0.7469], ["Zr", 0.3318, 0.0008, 0.94], ["O", 0.7615, 0.9205, 0.7503], ["O", 0.1752, 0.3581, 0.7314], ["O", 0.3529, 0.3478, 0.6842], ["Zr", 0.0229, 0.032, 0.8293], ["Zr", 0.8361, 0.4734, 0.8891], ["O", 0.0693, 0.917, 0.8021], ["O", 0.4791, 0.9737, 0.9627], ["O", 0.6554, 0.8252, 0.9597], ["O", 0.0327, 0.0578, 0.7395], ["O", 0.2495, 0.1677, 0.8385], ["O", 0.9309, 0.3994, 0.8586], ["O", 0.4379, 0.1548, 0.9099], ["Zn", 0.3271, 0.4562, 0.7596], ["O", 0.1652, 0.9662, 0.9149], ["O", 0.4485, 0.4663, 0.8489], ["Zr", 0.8311, 0.4982, 0.6592], ["O", 0.9332, 0.5045, 0.8013], ["O", 0.7062, 0.2714, 0.904], ["Zr", 0.3463, 0.0017, 0.71], ["O", 0.8615, 0.1858, 0.736], ["O", 0.237, 0.517, 0.9017], ["O", 0.0002, 0.4944, 0.964], ["O", 0.4962, 0.4878, 0.9593], ["O", 0.6459, 0.6674, 0.7975], ["Zn", 0.3356, 0.4949, 0.6563], ["Zr", 0.0131, 0.3699, 0.7108], ["Zr", 0.0644, 0.3515, 0.8783], ["O", 0.6644, 0.9909, 0.9114], ["Zn", 0.3101, 0.3115, 0.94], ["O", 0.0017, 0.5105, 0.7393], ["O", 0.6695, 0.3485, 0.6351], ["Zr", 0.5639, 0.0837, 0.8855], ["Zr", 0.1976, 0.2079, 0.7095], ["O", 0.3266, 0.6687, 0.6354], ["O", 0.0101, 0.0119, 0.6344], ["Zr", 0.7812, 0.3211, 0.8263], ["O", 0.974, 0.1747, 0.9039], ["O", 0.1466, 0.5096, 0.6838], ["O", 0.8531, 0.6882, 0.7441], ["Zn", 0.5201, 0.5273, 0.7049], ["Zr", 0.0257, 0.881, 0.6609], ["O", 0.8403, 0.3654, 0.6892], ["O", 0.5165, 0.982, 0.6379], ["O", 0.8327, 0.9766, 0.8103], ["O", 0.0999, 0.1687, 0.7909], ["O", 0.3938, 0.8978, 0.9103], ["O", 0.837, 0.6758, 0.6374], ["O", 0.3876, 0.0502, 0.8614], ["Zn", 0.3714, 0.0891, 0.8244], ["O", 0.3433, 0.1649, 0.6327], ["O", 0.9973, 0.5276, 0.6353], ["O", 0.2387, 0.4813, 0.7916], ["O", 0.495, 0.1792, 0.6881], ["Zr", 0.4128, 0.6023, 0.8716], ["O", 0.9804, 0.9832, 0.9585], ["Zn", 0.0192, 0.1905, 0.6483], ["O", 0.3602, 0.1081, 0.7862], ["Zr", 0.4944, 0.3024, 0.767], ["Zr", 0.1624, 0.0216, 0.7681], ["O", 0.6624, 0.1462, 0.8486], ["O", 0.6705, 0.5024, 0.9102], ["Zr", 0.4779, 0.3037, 0.6569], ["O", 0.7345, 0.7008, 0.85], ["O", 0.3381, 0.1697, 0.9612], ["Zr", 0.256, 0.3538, 0.8233], ["O", 0.8268, 0.8321, 0.9153], ["Zr", 0.1574, 0.5052, 0.9405], ["O", 0.9964, 0.6791, 0.6837], ["O", 0.5036, 0.4866, 0.6345], ["O", 0.6597, 0.4823, 0.6837], ["O", 0.0559, 0.2279, 0.8442], ["O", 0.6795, 0.3259, 0.9615], ["O", 0.6377, 0.3571, 0.8025], ["O", 0.9797, 0.4289, 0.9125], ["O", 0.6683, 0.8294, 0.6348], ["O", 0.8391, 0.2338, 0.7919], ["O", 0.3215, 0.1711, 0.737], ["Zn", 0.6683, 0.813, 0.8274], ["O", 0.2273, 0.4879, 0.8491], ["Zn", 0.6629, 0.6713, 0.6536], ["Zr", 0.6517, 0.638, 0.9344], ["O", 0.4185, 0.3844, 0.7962], ["Zn", 0.0963, 0.5101, 0.7982], ["Zn", 0.8786, 0.7834, 0.8766], ["O", 0.8644, 0.85, 0.6869], ["Zr", 0.8542, 0.032, 0.9301], ["O", 0.1559, 0.8391, 0.9619], ["Zn", 0.6625, 0.3287, 0.7072], ["Zn", 0.8415, 0.3991, 0.7668], ["Zr", 0.6229, 0.5198, 0.8256], ["Zn", 0.5096, 0.8127, 0.6563], ["O", 0.8531, 0.1861, 0.6346], ["O", 0.3263, 0.6729, 0.9596], ["O", 0.0107, 0.1815, 0.6902], ["O", 0.0408, 0.9634, 0.8671], ["Zr", 0.5013, 0.8332, 0.9342], ["O", 0.295, 0.8263, 0.6886], ["O", 0.1465, 0.8229, 0.6359], ["Zr", 0.8516, 0.9898, 0.7104], ["O", 0.1785, 0.355, 0.9601], ["O", 0.5078, 0.771, 0.8506], ["O", 0.4795, 0.0144, 0.7374], ["Zr", 0.9918, 0.8167, 0.9356], ["Zn", 0.8338, 0.3187, 0.9433], ["Zr", 0.8994, 0.1061, 0.7748], ["O", 0.9494, 0.6802, 0.9013], ["O", 0.6944, 0.0077, 0.6928], ["Zn", 0.5757, 0.3209, 0.9292], ["O", 0.2764, 0.2781, 0.9003], ["O", 0.5009, 0.6496, 0.6787], ["Zr", 0.0077, 0.6912, 0.7274], ["O", 0.1702, 0.0231, 0.6883], ["O", 0.8406, 0.159, 0.9605], ["O", 0.1674, 0.8759, 0.7405], ["O", 0.5166, 0.6786, 0.9115], ["O", 0.7357, 0.4548, 0.852], ["Zn", 0.7411, 0.7442, 0.7641], ["Zr", 0.2516, 0.1085, 0.8817], ["Zn", 0.6618, 0.0817, 0.7297], ["O", 0.1831, 0.3493, 0.6344], ["O", 0.8245, 0.6744, 0.961], ["O", 0.4912, 0.4666, 0.743], ["Zn", 0.6922, 0.0882, 0.6566]]}, "definitions": "The barrier for holes is the channel's valence edge less the insulator's, and that for electrons is the insulator's conduction edge less the channel's. By our own rule, the glass's valence edge passes over one filled level for every 20 anions, which in oxides usually puts it 0.2 to 0.7 eV under the highest, and with nitrogen can put it further. Its conduction edge passes over up to as many empty levels that are spread over fewer than ten atoms.", "run_times": ["r²SCAN and HSE06 on the channel's crystal (4 atoms): 11 s on 16 vCPUs (Intel Xeon).", "melt, quench and vibrations of the glass with PET-MAD, 6 runs (109 atoms): 2,096 to 2,521 s each on 4 vCPUs (AMD EPYC).", "r²SCAN relaxation of the glass in the DFT code, 6 runs (109 atoms): 171 to 1,187 s each on 16 vCPUs (AMD EPYC, Intel Xeon).", "levels of the glass in the DFT code, once with HSE06 and twice with dielectric-dependent PBE0, 6 runs (109 atoms): 314 to 492 s each on 16 vCPUs (AMD EPYC, Intel Xeon).", "melt and quench of the insulator on the channel with PET-MAD, 10 runs (294 atoms): 824 to 2,091 s each on 16 vCPUs (AMD EPYC, Intel Xeon).", "r²SCAN relaxation of the stack in the DFT code, 10 runs (384 atoms): 339 to 1,074 s each on 16 vCPUs (AMD EPYC, Intel Xeon)."]}